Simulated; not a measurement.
{"formula": "Sc10Bi3Te3", "space_group": "P-62m", "property": "electric field gradients and quadrupole couplings", "method": {"name": "r²SCAN", "program": "dft", "known_error": "In our tests on 74 crystals, none a known magnet or with a U, 83 quadrupole couplings lay typically 10% from the measured ones, but small ones can be far off, and in four salts with nearly degenerate d orbitals Fe's Mössbauer splittings were mostly 1.6 to 3 times too large."}, "notes": ["The gradients are for atoms at rest. Vzz is the tensor's principal value of largest size. A coupling is the size of eQVzz/h, for the isotope's tabulated quadrupole moment Q (Stone, IAEA, INDC(NDS)-0833, 2021, and for Bi arXiv:2503.19488). A site's number counts its element's sites in the structure's order. The gradients are calculated with harder PAW data than usual, which can change the gradients at elements other than Bi by about a tenth.", "Spin–orbit coupling is left out, which can move the gradients at and beside Bi and Te. In our tests it moved some heavy elements' by next to nothing, and Bi's in Bi₂Se₃ by over half.", "The gradients are those of the magnetic state, whose order, uneven filling of the orbitals or slight distortion can give a site a gradient or an asymmetry that the structure's symmetry forbids. Where it makes a site's atoms differ, the largest is given. An NQR line leaves out the hyperfine field of that order, which would split it.", "The remaining notes are on the crystal's structure and ground state.", "r²SCAN can give a metal moments that are too large, or that the real one lacks, and can choose the wrong order."], "caution": "Some of these results are doubtful; see the notes after them.", "structure": {"cell": {"a": 8.587, "c": 5.899}, "sites": [["Sc", "3f", 0.2502, 0, 0], ["Sc", "3g", 0.7475, 0, 0.5], ["Sc", "4h", "1/3", "2/3", 0.2562], ["Bi", "3f", 0.6144, 0, 0], ["Te", "3g", 0.3807, 0, 0.5]], "relaxed_in": "r²SCAN", "starting_structure": "a calculated one from the Alexandria database"}, "values": {"sites": {"Sc1": {"Vzz_1e21_V_per_m2": -2.81, "asymmetry": 0.85, "isotope": "45Sc", "quadrupole_coupling_size_MHz": 14.9, "highest_NQR_line_MHz": 2.95}, "Sc2": {"Vzz_1e21_V_per_m2": -1.95, "asymmetry": 0.0, "isotope": "45Sc", "quadrupole_coupling_size_MHz": 10.4, "highest_NQR_line_MHz": 2.22}, "Sc3": {"Vzz_1e21_V_per_m2": 0.19, "asymmetry": 0.0, "isotope": "45Sc", "quadrupole_coupling_size_MHz": 1.03, "highest_NQR_line_MHz": 0.22}, "Bi": {"Vzz_1e21_V_per_m2": 11.4, "asymmetry": 0.23, "Vzz_axis": "along c", "isotope": "209Bi", "quadrupole_coupling_size_MHz": 116, "highest_NQR_line_MHz": 19.3}, "Te": {"Vzz_1e21_V_per_m2": 1.35, "asymmetry": 0.68}}}, "ground_state": {"method": "r²SCAN", "program": "dft", "energy_above_hull_meV_per_atom": 75, "magnetic_order": "antiferromagnetic"}, "notes_on_the_results": {"notes": ["By Löwdin's projections, Bi's p orbital along the axis of Vzz holds 1.32 electrons, and the two across it 1.35 each on average. These counts move charge from anions to cations, so they compare only between sites with like neighbours, and to about 0.03 electron. In our tests an imbalance of under 0.2 electron followed the gradient poorly.", "At Sc1, Sc2, Sc3 and Te, a coarser mesh of k-points may change the gradient by up to a quarter, or by 0.04 × 10²¹ V/m² where it is small.", "Where the asymmetry is near 1, Vzz's sign and axis say little."]}, "run_times": {"this_property": ["r²SCAN single point with electric field gradients, 2 runs (32 atoms, spin-polarised, 800 eV cutoff): 3.3 min (100 k-points) and 3.9 min (180 k-points) on 16 vCPUs (AMD EPYC).", "r²SCAN single point (32 atoms, 180 k-points, spin-polarised): 2.1 min on 16 vCPUs (AMD EPYC).", "Together these used 2.5 vCPU-hours."]}}